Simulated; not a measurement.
{"guest": "Ta", "face": "CsCl-type RuSi(110)", "about": "Ta in place of Ru, from the face inwards. That bears on whether it gathers at the face of a growing film of RuSi, or is buried in it. The face was cut from the crystal with a = 2.93 Å, with Ru and Si outermost.", "method": "Plane-wave PAW DFT in VASP 6.6.1, with its usual datasets at 450 eV. rev-vdW-DF2 made the structures, from the proposals of the learned potential PET-MAD. RPBE, BEEF-vdW and r²SCAN+rVV10 are single points on those, with all lengths scaled to each one's own lattice. The face is an ideal one, in a small cell with no other defect, and energies are electronic unless they say otherwise. The slab is Ru36Si36, 10.4 Å thick with its lowest 24 atoms held, in a cell of 0.73 nm² by 23.9 Å. Its k-mesh is 3×3 for structures and 4×4 shifted for energies, which are extrapolated from a Gaussian smearing of 0.2 eV, and have a dipole correction. The slab's runs have no spin, and each state was tested for a magnet from one start in rev-vdW-DF2. Against rev-vdW-DF2's, lengths are +0.6% in RPBE, +0.3% in BEEF-vdW, -0.6% in r²SCAN+rVV10. The guest is counted from solid Ta, and the atom that it replaces from solid Ru, which needn't be in equilibrium with this compound.", "search": "One Ru atom was replaced in each of 3 of its planes. At each site, PET-MAD relaxed 32 starts up to 1.5 Å off the site, and DFT the lowest one or two that stayed within 2.4 Å of it and left the other atoms on theirs. Any structure in which whole planes of the film had slid was set aside, even if lower, since these values are for the unfaulted film. The guest may be lower between the atoms, on top of the face, or where a neighbour has filled the site, none of which is sought here, and nor is any barrier.", "known_errors": ["Our check against measurements, mostly quoted ones, had only lone atoms in pure metals, with no halogen and only two on a lattice site. It added the interstitials' zero-point energies. For the deepest H's energy against the enthalpy of solution in the bulk, in 14 cases (H), rev-vdW-DF2 was off by a mean 0.11 eV (24% of their mean size), and by 21% in the changes between them, which met our mark. The first figure is 42% in RPBE, 52% in BEEF-vdW and 23% in r²SCAN+rVV10. For the face's state against the deepest, beside the enthalpy of segregation, in 15 cases (C, S, Si and H), rev-vdW-DF2 was off by a mean 0.29 eV (23% of their mean size), and by 56% in the changes between them, which missed our mark. The first figure is 25% in RPBE, 25% in BEEF-vdW and 30% in r²SCAN+rVV10. Those on a lattice site were off by 0.70 eV (50%) and 0.75 eV (79%), against measurements that we had marked beforehand as weak.", "In random samples, the differences between a case's states and tops moved by a mean 0.01 eV (1% of their mean size) and at most 0.10 eV, in 174 cases, with two more k-points each way in rev-vdW-DF2. Lone atoms' formation energies then moved by a mean 0.01 eV (1% of their mean size) and at most 0.14 eV, in 171 cases. The Bader charges' grid wasn't tested.", "Our DFT code, a second code with its own datasets, differed on the energies between states and tops by a mean 0.02 eV (1% of their mean size) and at most 0.14 eV, in 122 cases, and in r²SCAN+rVV10 by a mean 0.02 eV (1% of their mean size) and at most 0.15 eV, in 122 cases. It didn't repeat the formation energies.", "On lattice sites, a larger slab moved those differences in rev-vdW-DF2 by a mean 0.11 eV (13% of their mean size) and at most 0.53 eV, in 18 cases, and the formation energies by a mean 0.09 eV (5% of their mean size) and at most 0.59 eV, in 20 cases.", "Between the atoms, a larger slab moved those differences in rev-vdW-DF2 by a mean 0.08 eV (4% of their mean size) and at most 0.37 eV, in 9 cases, and the formation energies by a mean 0.05 eV (4% of their mean size) and at most 0.20 eV, in 9 cases.", "With three times the starts, on the same potential, 1 of 119 states and 1 of 15 tops were new or over 0.05 eV lower."], "sites": [{"site_under_the_outermost_atoms_Å": 0.2, "the_guest_lies": "in the site", "formation_energy_eV": {"rev-vdW-DF2": 0.89, "RPBE": 0.95, "BEEF-vdW": 1.03, "r²SCAN+rVV10": 1.01, "range": "0.14 eV, 14% of their mean size", "signs": "agree"}, "energy_over_that_at_4.2_Å_eV": {"rev-vdW-DF2": -1.02, "RPBE": -0.98, "BEEF-vdW": -0.93, "r²SCAN+rVV10": -1.3, "range": "0.37 eV, 35% of their mean size", "signs": "agree"}, "in_rev-vdW-DF2": {"move_off_the_site_Å": 0.22, "height_over_the_clean_face's_outermost_atoms_Å": 0.05, "nearest_neighbours_Å": {"Si": [2.66, 2.66, 2.67, 2.67, 2.68, 2.68], "Ru": [2.91, 2.92, 2.98, 2.98]}, "bader_charge_e": 0.94, "largest_move_of_a_film_atom_Å": 0.18, "it_and_its_neighbours_Å": "Ta 0.00 0.00 0.05; Si 1.47 2.21 0.11; Si -1.48 -2.21 0.11; Si -0.51 1.42 -2.16; Si 0.50 -1.43 -2.16; Si 2.56 -0.76 0.04; Si -2.57 0.75 0.04; Ru -0.99 2.73 -0.18; Ru 0.98 -2.74 -0.18; Ru 1.86 0.65 -2.18; Ru -1.87 -0.65 -2.18"}}, {"site_under_the_outermost_atoms_Å": 2.2, "the_guest_lies": "in the site", "formation_energy_eV": {"rev-vdW-DF2": 1.42, "RPBE": 1.47, "BEEF-vdW": 1.56, "r²SCAN+rVV10": 1.72, "range": "0.30 eV, 19% of their mean size", "signs": "agree"}, "energy_over_that_at_4.2_Å_eV": {"rev-vdW-DF2": -0.49, "RPBE": -0.46, "BEEF-vdW": -0.4, "r²SCAN+rVV10": -0.59, "range": "0.19 eV, 39% of their mean size", "signs": "agree"}, "in_rev-vdW-DF2": {"move_off_the_site_Å": 0.38, "height_over_the_clean_face's_outermost_atoms_Å": -1.83, "nearest_neighbours_Å": {"Ru": [2.51, 2.51, 2.92, 2.92, 3.11, 3.11], "Si": [2.67, 2.67, 2.7, 2.7, 2.8, 2.8, 2.81, 2.81]}, "bader_charge_e": 1.1, "largest_move_of_a_film_atom_Å": 0.46, "it_and_its_neighbours_Å": "Ta 0.00 0.00 -1.83; Ru -1.82 -0.63 -0.22; Ru 1.82 0.63 -0.22; Si 1.49 2.19 -2.15; Si -1.49 -2.19 -2.15; Si -2.57 0.76 -2.13; Si 2.57 -0.76 -2.13; Si -0.63 1.63 0.36; Si 0.63 -1.63 0.36; Si 0.49 -1.38 -4.23; Si -0.49 1.38 -4.23; Ru 0.99 -2.72 -2.19; Ru -0.99 2.72 -2.19; Ru -1.90 -0.67 -4.20; Ru 1.90 0.67 -4.20"}}, {"site_under_the_outermost_atoms_Å": 4.2, "the_guest_lies": "in the site", "formation_energy_eV": {"rev-vdW-DF2": 1.91, "RPBE": 1.93, "BEEF-vdW": 1.95, "r²SCAN+rVV10": 2.31, "range": "0.40 eV, 20% of their mean size", "signs": "agree"}, "in_rev-vdW-DF2": {"move_off_the_site_Å": 0.16, "height_over_the_clean_face's_outermost_atoms_Å": -4.09, "nearest_neighbours_Å": {"Si": [2.61, 2.61, 2.61, 2.61, 2.61, 2.61, 2.69, 2.69], "Ru": [2.87, 2.87, 2.94, 2.95, 3.03, 3.03]}, "bader_charge_e": 0.86, "largest_move_of_a_film_atom_Å": 0.16, "it_and_its_neighbours_Å": "Ta 0.00 0.00 -4.09; Si 1.50 2.13 -4.20; Si -1.50 -2.14 -4.20; Si -0.50 1.42 -1.95; Si 0.50 -1.42 -1.95; Si -2.51 0.71 -4.20; Si 2.51 -0.72 -4.20; Si -0.49 1.40 -6.32; Si 0.50 -1.40 -6.32; Ru 1.99 0.70 -2.15; Ru -1.99 -0.70 -2.15; Ru -0.98 2.77 -4.25; Ru 0.98 -2.77 -4.25; Ru 1.95 0.68 -6.31; Ru -1.95 -0.69 -6.31"}}], "run_times": ["rev-vdW-DF2 single points on a crystal at several volumes in VASP, 3 runs (1 to 2 atoms): 370 to 398 s each on 16 vCPUs (AMD EPYC).", "RPBE single points on a crystal at several volumes in VASP, 3 runs (1 to 2 atoms): 25 to 45 s each on 16 vCPUs (AMD EPYC).", "BEEF-vdW single points on a crystal at several volumes in VASP, 3 runs (1 to 2 atoms): 384 to 431 s each on 16 vCPUs (AMD EPYC).", "r²SCAN+rVV10 single points on a crystal at several volumes in VASP, 3 runs (1 to 2 atoms): 89 to 132 s each on 16 vCPUs (AMD EPYC).", "a search with the learned potential PET-MAD, 4 runs (72 atoms): 39 to 62 s each on 16 vCPUs (AMD EPYC, Intel Xeon).", "rev-vdW-DF2 relaxation of a slab in VASP, with the learned potential PET-MAD choosing the steps, 5 runs (72 atoms): 955 to 1,754 s each on 16 vCPUs (AMD EPYC, Intel Xeon).", "rev-vdW-DF2 single point on a slab in VASP, with Bader's charges by critic2, 4 runs (72 atoms): 621 to 794 s each on 16 vCPUs (AMD EPYC, Intel Xeon).", "RPBE, BEEF-vdW and r²SCAN+rVV10 single points on a slab in VASP, 4 runs (72 atoms): 2,672 to 3,691 s each on 16 vCPUs (AMD EPYC).", "rev-vdW-DF2 test for spin in VASP, 4 runs (72 atoms): 1,835 to 4,299 s each on 16 vCPUs (AMD EPYC)."]}